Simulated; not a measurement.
{"formula": "Sr3Pt4As4", "space_group": "Immm", "property": "relaxed structure and formation energy", "method": {"name": "r²SCAN", "program": "our DFT code", "known_error": "On compounds other than oxides and halides in our tests, it missed measured formation enthalpies by 0.06 eV per atom and volumes by 1.6% on average. Its competing phases and elements may have used any of our builds. Put on one zero, their energies agreed within 0.13 meV per atom in nine of ten, but about one magnetic run in fifty ended in another state."}, "notes": ["A learned potential took the relaxation's first steps, and DFT finished it. No distortion of lower symmetry was looked for, except any that an order of spins or orbitals brings, so the crystal may be unstable against one.", "The values with spin–orbit coupling rest on a further run, with no atom moved. All the others leave it out. In our tests on six compounds, our DFT code and VASP differed by 0.01 eV per atom on average in the coupling's effect on the formation energy.", "The hull is built from a list of measured and predicted phases of these elements, in the same method. Most of those were relaxed by a learned potential and then loosely by DFT, which in a few left the potential's cell as it was.", "In our tests the cohesive energies of 22 transition metals missed by 0.4 eV per atom on average, and a compound carries its elements' errors in proportion.", "The states at the Fermi level are averaged over about 0.1 eV.", "A label such as Sr1 counts that element's sites, in the structure's order.", "The formation energy is relative to fcc Sr (ferromagnetic in r²SCAN, unlike the real metal; the moments lower that metal by about 8 meV per Sr atom), fcc Pt and black As (not its usual form)."], "structure": {"cell": {"a": 4.459, "b": 4.555, "c": 24.214}, "sites": [["Sr", "2a", 0, 0, 0], ["Sr", "4j", 0.5, 0, 0.1486], ["Pt", "4i", 0, 0, 0.4437], ["Pt", "4j", 0.5, 0, 0.2973], ["As", "4i", 0, 0, 0.2486], ["As", "4j", 0.5, 0, 0.4023]], "relaxed_in": "r²SCAN", "before_relaxation": {"source": "a calculated one from the Alexandria database", "space_group": "Immm", "cell": {"a": 4.49, "b": 4.596, "c": 24.422}, "sites": [["Sr", "2a", 0, 0, 0], ["Sr", "4j", 0.5, 0, 0.1484], ["Pt", "4i", 0, 0, 0.444], ["Pt", "4j", 0.5, 0, 0.2982], ["As", "4i", 0, 0, 0.2484], ["As", "4j", 0.5, 0, 0.4023]]}}, "values": {"formation_energy_eV_per_atom": -0.979, "energy_above_hull_meV_per_atom": 74, "cohesive_energy_eV_per_atom": 4.58, "band_gap_eV": 0.0, "states_at_fermi_level_per_eV_per_atom": 0.29, "unenhanced_sommerfeld_coefficient_mJ_per_K2_per_mol_of_atoms": 0.67, "density_g_per_cm3": 9.07, "volume_Å3_per_atom": 22.36, "magnetic_order": "none", "formation_energy_with_spin_orbit_eV_per_atom": -0.957, "band_gap_with_spin_orbit_eV": 0.0, "states_at_fermi_level_with_spin_orbit_per_eV_per_atom": 0.31, "dimensions_of_bonding": 3, "is_polar": false, "nearest_neighbours_Å": {"Pt–As": 2.44, "Sr–Pt": 3.19, "Sr–As": 3.28}, "neighbours": {"Sr1": "4 As at 3.28 Å [SrAs₄ square]", "Sr2": "6 Pt (2 at 3.19 and 4 at 3.45 Å) and 8 As (2 at 3.29, 2 at 3.37 and 4 at 3.42 Å)", "Pt1": "2 As at 2.44 Å (132° apart), 1 Pt at 2.73 Å and 2 Sr at 3.19 Å", "Pt2": "5 As (2 at 2.52, 2 at 2.53 and 1 at 2.54 Å) and 4 Sr at 3.45 Å [distorted PtAs₅ square pyramid]", "As1": "4 Pt (2 at 2.52 and 2 at 2.53 Å) and 4 Sr (2 at 3.29 and 2 at 3.37 Å)", "As2": "3 Pt (2 at 2.44 and 1 at 2.54 Å) and 6 Sr (2 at 3.28 and 4 at 3.42 Å)"}, "lowest_mixture_of_other_formulas": [{"formula": "SrPtAs", "space_group": "I4_1md", "share_of_atoms": 0.727, "formation_energy_eV_per_atom": -1.164, "structure_is_from": "Alexandria"}, {"formula": "SrPt4As6", "space_group": "C2/c", "share_of_atoms": 0.212, "formation_energy_eV_per_atom": -0.769, "structure_is_from": "the Materials Project"}, {"formula": "Sr2Pt8As", "space_group": "Amm2", "share_of_atoms": 0.061, "formation_energy_eV_per_atom": -0.712, "structure_is_by_analogy": true}], "energy_above_that_mixture_meV_per_atom": 74}, "notes_on_the_results": {"notes": ["Through its 4 As, Sr1 shares edges with 6 Sr, and corners with 8 Sr (Sr–As–Sr 136°) and 12 Pt. Through its 8 As, Sr2 shares faces with 4 Sr and 5 Pt, edges with 6 Sr and 2 Pt, and corners with 8 Sr and 8 Pt. Through its 2 As, Pt1 shares edges with 2 Sr, and corners with 8 Sr and 4 Pt (Pt–As–Pt 114 to 132°). Through its 5 As, Pt2 shares faces with 5 Sr, edges with 4 Pt, and corners with 6 Sr and 6 Pt (Pt–As–Pt 114 to 128°).", "Another structure of this formula, one from OQMD in space group Pmmm, lies 33 meV per atom below the crystal. That structure has a formation energy of −1.013 eV per atom and 21.6 Å³ per atom, and is listed with 11 atoms in its primitive cell. On its own mesh of k-points, that structure's gap is zero in r²SCAN.", "No lower state came from starting with parallel spins.", "Its electrons could fill whole bands, but these overlap the next by at least 1.48 eV."]}, "run_times": {"relaxation_and_ground_state": ["The learned potential PET-MAD, first guess at the structure, which DFT may not use (11 atoms): 13 s on 4 vCPUs (AMD EPYC).", "Our DFT code, r²SCAN single point, 4 runs (11 atoms): from 16 s (128 k-points, light settings) to 30 s (128 k-points, spin-polarised, light settings) on 4 vCPUs (Intel Xeon), summing to 89 s.", "Our DFT code, r²SCAN single point (11 atoms, 432 k-points): 14 s on 16 vCPUs (Intel Xeon).", "Our DFT code, r²SCAN relaxation (11 atoms, 144 k-points, 5 steps): 11 s on 16 vCPUs (Intel Xeon).", "Our DFT code, r²SCAN single point with band energies (11 atoms, 200 k-points, bands at 171 k-points): 29 s on 16 vCPUs (Intel Xeon).", "Our DFT code, r²SCAN single point with density of states (11 atoms, 147 k-points, 1,176-point k-mesh for the density of states): 14 s on 16 vCPUs (Intel Xeon).", "Our DFT code, r²SCAN+SOC single point with density of states (11 atoms, 147 k-points, 1,176-point k-mesh for the density of states): 91 s on 16 vCPUs (Intel Xeon).", "Together these used 49 vCPU-minutes."]}}